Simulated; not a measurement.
{"formula": "AuSb2H4F16", "space_group": "P-1", "property": "Mössbauer parameters", "of": {"nucleus": "197Au"}, "method": {"name": "r²SCAN+rVV10", "program": "dft", "known_error": "Those of linear gold(I) were 11 to 38% too small, and those of square-planar gold(III) up to 1.9 mm/s off, most of all where the measured one is near zero. These runs use the DFT code's usual PAW data, as the ground state did."}, "notes": ["The hyperfine field rests on the calculated magnetic order, leaves out its orbital and dipolar parts, which can be as large, and isn't given as a value. It has hardly been tested at this nucleus, and may be several times off.", "Spin–orbit coupling is left out, which can move the gradients at and beside Au and Sb. In our tests it moved some heavy elements' by next to nothing, and Bi's in Bi₂Se₃ by over half.", "The gradients are those of the magnetic state, whose order, uneven filling of the orbitals or slight distortion can give a site a gradient or an asymmetry that the structure's symmetry forbids.", "The line was fitted to shifts from −1.47 to +2.45 mm/s, so one outside that range may be further off.", "The remaining notes are on the crystal's structure and ground state.", "Without a U, the gap in r²SCAN+rVV10 of a compound with moments on an open d shell can be several times too narrow.", "With spin–orbit coupling a gap in r²SCAN+rVV10 is usually too narrow, so it needn't be nearer the real one than the gap without.", "r²SCAN+rVV10 can choose the wrong magnetic order, or give one to a crystal that really has none."], "caution": "The crystal's structure or ground state is in some doubt; see the notes after the results.", "structure": {"cell": {"a": 5.509, "b": 5.492, "c": 9.115, "alpha": 90.09, "beta": 84.5, "gamma": 87.93}, "sites": [["Au", "1a", 0, 0, 0], ["Sb", "2i", 0.4249, 0.2932, 0.7383], ["H", "2i", 0.0871, 0.2545, 0.462], ["H", "2i", 0.123, 0.2276, 0.2457], ["F", "2i", 0.0043, 0.7224, 0.6227], ["F", "2i", 0.1767, 0.233, 0.6109], ["F", "2i", 0.208, 0.1891, 0.1451], ["F", "2i", 0.1818, 0.4561, 0.8652], ["F", "2i", 0.3093, -0.0075, 0.8385], ["F", "2i", 0.3492, 0.6878, 0.1202], ["F", "2i", 0.3535, 0.9015, 0.3828], ["F", "2i", 0.4783, 0.4186, 0.3554]], "relaxed_in": "r²SCAN+rVV10", "starting_structure": "a measured one from the Crystallography Open Database"}, "values": {"sites": {"Au": {"isomer_shift_mm_per_s": null, "quadrupole_splitting_mm_per_s": -2.56, "Vzz_1e21_V_per_m2": -24.0, "asymmetry": 0.17, "Vzz_axis": "at 88° to its shortest bond (to F)", "contact_hyperfine_field_T": null}}}, "ground_state": {"method": "r²SCAN+rVV10", "program": "dft", "energy_above_hull_meV_per_atom": 0, "magnetic_order": "ferromagnetic", "kind_of_order_is_decided_in_this_method": false}, "notes_on_the_results": {"notes": ["The parameters are for atoms at rest. Velocities are for the γ ray of 77.3 keV. The splitting has the sign of eQVzz, for the ground level's tabulated quadrupole moment Q of +547 mb (Stone, IAEA, INDC(NDS)-0833, 2021).", "At Au the isomer shift comes out as −6.26 mm/s.", "At Au the calculation gives a contact hyperfine field of −170.0 T, counted as positive along the crystal's net spin moment.", "By Löwdin's projections in the DFT code, Au's d orbitals hold 9.22 electrons, and dxy + dx²−y² − (dxz + dyz)/2 − dz² is −0.63, with z along the axis of Vzz. These counts move charge from anions to cations, so they compare only between sites with like neighbours, and to about 0.03 electron. A positive imbalance makes Vzz more positive, but uneven p orbitals, which aren't counted, often outweigh it.", "The isomer shift is against a source in Pt, from the density at the nucleus by a straight line that is fitted to the measured shifts of 12 sites. It misses those by nearly a fifth of their range, so the shift isn't given as a value.", "The remaining notes are on the crystal's structure and ground state.", "Its volume ends 8% smaller and its cell's b ends 6% shorter than in the measured structure from which it began. The calculation leaves out thermal and zero-point expansion.", "The magnetic order is undecided, since the lowest states are too close to rank with confidence.", "The gap depends on the order: in r²SCAN+rVV10 and on the same k-points, another state, with opposed spins and no net moment, has a gap that is 0.08 eV wider."]}, "run_times": {"this_property": ["r²SCAN+rVV10 single point with electric field gradients (23 atoms, 144 k-points, spin-polarised): 1.9 min on 16 vCPUs (Intel Xeon).", "r²SCAN+rVV10 single point (23 atoms, 144 k-points, spin-polarised): 60 s on 16 vCPUs (AMD EPYC).", "Together these used 46 vCPU-minutes."]}}